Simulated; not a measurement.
{"formula": "V10Ga6N", "space_group": "P-31m", "property": "magnetocrystalline anisotropy and orbital moments", "method": {"name": "r²SCAN with spin–orbit coupling, in the projected form, by second variation, summed by tetrahedra", "program": "dft", "known_error": "On 20 ferromagnetic metals in our tests, given their measured structures and orders, it had the measured easy direction for 16 and the anisotropy constant within a factor of two for 10, but another order can reverse its sign. r²SCAN has no unique form for spins that can tilt. On 60 random magnets with small cells, in the DFT code but with smearing, older PAW data and coarser k-meshes, the spin–orbit part in its multicollinear form, which we trust less, differed from the projected form's by a median of 21%, and had the other sign for 6. In the projected form, second variation came within 10% of self-consistent runs for 56 of the 58 of those that had both."}, "notes": ["The anisotropy is for 0 K, and includes the dipolar energy. We haven't tested the orbital moments against measurements.", "The remaining notes are on the crystal's structure and ground state.", "r²SCAN can give a metal moments that are too large, or that the real one lacks, and can choose the wrong order."], "structure": {"cell": {"a": 7.305, "c": 4.856}, "sites": [["V", "2c", "1/3", "2/3", 0], ["V", "2d", "1/3", "2/3", 0.5], ["V", "6k", 0.2265, 0, 0.2457], ["Ga", "6k", 0.4035, 0, 0.745], ["N", "1a", 0, 0, 0]], "relaxed_in": "r²SCAN", "starting_structure": "a calculated one from the Alexandria database"}, "values": {"anisotropy_constant_MJ_per_m3": -0.011, "anisotropy_energy_meV_per_magnetic_atom": -0.0038, "easy_plane_at_right_angles_to": "c", "direction_is_clear_of_the_k_point_error": false, "orbital_moments_μB": {"spins along c": {"V1": -0.019, "V2": -0.025}, "spins along [1 −1 0]": {"V1": -0.015, "V2": -0.016}}}, "ground_state": {"method": "r²SCAN", "program": "dft", "energy_above_hull_meV_per_atom": 0, "magnetic_order": "ferrimagnetic"}, "notes_on_the_results": {"notes": ["In the calculated order, spins are opposed in all of the V1–V2 pairs at 2.43 Å. An element's sites are numbered as they come in the structure. The real crystal's pattern can be another.", "Spin–orbit coupling is added to the collinear state by second variation. In r²SCAN the spin moments within atomic spheres are V1 −0.80, V2 0.90 μB.", "The spins come out lying in the plane at right angles to c. Along c they cost 0.0038 meV per magnetic atom more, so K = −0.0109 MJ/m³, to within about 0.0081 from the k-points and how they are summed. K is too near its error, so which direction is easier isn't settled.", "In meV per magnetic atom, the energy along [1 −1 0] less that along c is made of +0.0009 from spin–orbit coupling in second variation with smearing, +0.0056 from removing the smearing and −0.0103 from the dipolar fields between the atoms (without a sample's shape). Half the change in each element's spin–orbit energy is V −0.0002, Ga +0.0013, N −0.0001. That splits what two elements cause together equally between them, and would add up to the first part if second order were exact. The shares leave out what removing the smearing adds, so they are at best a rough guide to which element causes the anisotropy.", "Orbital moments are means over a site's atoms, projected on orthogonalised (Löwdin) atomic orbitals, in second variation, and positive where parallel to the atom's spin.", "The dipolar part is summed over the spin density of the run without spin–orbit coupling. It leaves out each atom's field on itself, taking an atom to be all the points that lie nearest to it. With touching spheres as the atoms, it would be −0.0114 meV per magnetic atom, in place of −0.0103.", "In its projected form, r²SCAN sees the spin density only along the direction that is being tested, so a tilt of the spins away from that direction has no exchange field.", "The finest k-mesh has 1,600 points. The directions' energies are summed on it by tetrahedra, which have no smearing but converge more slowly with the k-mesh. The density, the spin and orbital moments and the elements' shares have a Gaussian smearing of 0.1 eV. The PAW data and the cutoff, of 561 eV, are the defaults of the DFT code."]}, "run_times": {"this_property": ["r²SCAN single point (17 atoms, 200 k-points, spin-polarised): 39 s on 8 vCPUs (Intel Xeon).", "NumPy and SciPy, dipolar sum over the spin density: 11 s on 8 vCPUs (Intel Xeon).", "r²SCAN single point with force-theorem magnetic anisotropy, continued from the converged state (17 atoms, 200 k-points, 1,600-point k-mesh for the non-self-consistent bands, spin-polarised): 6.0 min on 8 vCPUs (Intel Xeon).", "Together these used 55 vCPU-minutes."]}}